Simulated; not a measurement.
{"material": "amorphous SiO₂/largely crystalline HfO₂ with an oxide layer of 75% V and 25% Y", "family": "dipole layers between amorphous silica and largely crystalline hafnia", "design": {"dopant": "V", "codopant": "Y", "share": 25}, "added_cations_1e14_per_cm2": {"V": 5.44, "Y": 1.81}, "method": "Learned potentials made this structure. NEP89 quenched the two films, and PET-MAD relaxed them, and then, with every mass set to 25 u, melted the middle of the stack at 5000 K, held it at 3200 K for 4.5 ps, cooled it to 1400 K in 9 ps and then to 100 K, and relaxed it. r²SCAN at 500 eV (PAW, Γ point, dipole correction) then relaxed it for up to 12 steps, towards 0.12 eV/Å. Atoms tagged 0 stayed where the potentials put them, and those tagged 2 moved as one body. The undoped stacks' and crystalline oxides' values were calculated beforehand in the DFT code, with the same PAW files. A threshold shift is the vacuum step of a blank, which is the same stack with a layer of HfO₂, less this stack's.", "check_against_measurements": "This method missed its check: for six elements, differences between mean shifts were 0.32 V off, where 0.25 was allowed and predicting no change gives 0.44. That supports a large change's direction, and not its size. The other quantities are unchecked. No measured shift was compared for V. Measured with Y alone, in other stacks: −0.14 V for 0.1 nm of its oxide, and −0.22 V for 0.7 nm (Zheng et al., IEEE Transactions on Electron Devices, 2022).", "limits": "There is no silicon channel, gate metal or fixed charge, and the layer was put at the interface by hand. The potentials have no explicit long-range electrostatics. PET-MAD's energies favour large dipoles more than r²SCAN's do, so it probably exaggerates differences between layers. The slab's free faces can set its gap. The melt's height is fixed by an assumed volume for each oxide, which the added thickness mostly repeats.", "note": "This is one small glass. Its step scatters from glass to glass by 0.6 to 1.2 V, depending on the layer, so only the mean of many is a prediction. A state's shares are as the DFT code divides it among the atoms, and another division would give other shares.", "zero_of_the_shifts": "The blank only adds HfO₂ to HfO₂, which should shift nothing, yet its vacuum step lies 0.26 ± 0.05 V from that of the stack with no layer, for an unknown cause. So the zero of these shifts is unsure by about that much, and those from the blank were mostly more negative than the measured ones.", "threshold_shift_of_all_cells_V": {"mean": -0.318, "standard_error": 0.074, "cells": 126, "mean_from_the_stack_with_no_layer": -0.05}, "r2SCAN": {"vacuum_step_hafnia_less_silica_eV": -2.107, "slab_gap_eV": 1.71, "highest_filled_state_shares": {"O": 0.96, "Si": 0.04, "Hf": 0.0, "Y": 0.0, "V": 0.0}, "lowest_empty_state_shares": {"O": 0.25, "Si": 0.01, "Hf": 0.02, "Y": 0.0, "V": 0.72}, "threshold_shift_V": 0.463, "largest_force_left_eV_per_angstrom": 0.113, "dopants": {"V": {"effective_coordination_number": 3.93, "oxygen_bond_angstrom": 1.716, "share_of_its_oxygens_on_Si": 0.17, "share_of_its_oxygens_on_Hf": 0.62}, "Y": {"effective_coordination_number": 5.33, "oxygen_bond_angstrom": 2.256, "share_of_its_oxygens_on_Si": 0.3, "share_of_its_oxygens_on_Hf": 0.5}}, "Si_O_Si_bridges": 45, "oxygens_on_one_Si": 7, "O_O_bonds": 0}, "structure_from_the_learned_potentials": {"cell_angstrom": [10.5, 10.5, 30.0], "elements": "O Si Si O O Si Si O O Si O O Si O O O O O Si O O O O O O O O O Si O O Si O O O Si Si O O O Si O O O Si O O Si O O Si Si Si O Si O O O O Si O O Si Si Si O Si Si O O O O O O Hf O Hf Hf O O O O Hf Hf O Hf O O O O O O Hf Hf O O Hf Hf O O Hf O O Hf Hf O O O O Hf Hf O O Hf O O Hf O O O O O Hf O O Hf O Hf O Hf O O O O Hf O O O Hf O O O O Hf O O Y O V V Y O O O O V V O V O O O V O O O O O O O", "tags": "01110100000101101000111101010101000000001111011110100011100101011101100111221122212122111222121122112212222111121121112212121211122222121122112111111111111111111111111111", "positions_angstrom": [[0.079, 10.281, 7.827], [10.292, 0.99, 11.828], [7.127, 5.471, 10.639], [0.974, 3.612, 9.962], [1.404, 2.57, 7.623], [6.564, 3.553, 9.208], [5.028, 10.358, 7.191], [2.867, 2.865, 5.513], [10.083, 4.404, 7.846], [9.795, 4.608, 6.235], [2.537, 8.238, 8.595], [7.743, 3.904, 10.327], [1.362, 2.436, 6.002], [8.971, 8.515, 11.813], [4.402, 0.257, 11.024], [9.0, 10.304, 5.668], [7.761, 6.896, 10.116], [5.268, 10.115, 8.77], [1.043, 3.939, 8.423], [8.203, 4.44, 5.884], [8.642, 9.152, 9.24], [5.757, 5.908, 11.55], [0.893, 2.138, 12.038], [0.604, 8.816, 10.267], [4.459, 1.349, 6.888], [0.763, 7.401, 12.555], [0.972, 0.906, 5.611], [4.547, 8.075, 10.377], [0.024, 10.211, 6.189], [1.637, 4.683, 12.221], [4.045, 9.175, 6.658], [4.583, 1.892, 11.133], [6.815, 3.069, 7.667], [0.403, 8.743, 5.668], [2.076, 5.134, 8.028], [9.358, 0.05, 8.879], [3.682, 5.298, 8.25], [0.218, 3.483, 5.474], [10.279, 6.094, 5.785], [7.656, 1.917, 5.548], [4.42, 6.548, 10.92], [2.176, 6.383, 14.486], [8.054, 5.464, 12.202], [3.214, 2.751, 11.061], [0.621, 7.326, 6.408], [3.759, 5.538, 9.851], [6.228, 10.184, 13.95], [5.203, 9.55, 10.272], [6.676, 9.318, 10.905], [2.228, 7.192, 6.198], [0.086, 8.664, 11.806], [4.264, 2.882, 6.359], [7.805, 0.562, 6.413], [8.265, 0.832, 7.958], [1.415, 6.946, 15.768], [5.582, 2.465, 9.989], [6.156, 5.126, 9.199], [6.435, 10.212, 6.409], [4.238, 3.925, 7.616], [1.75, 6.274, 11.902], [4.31, 6.599, 7.496], [1.367, 6.442, 10.302], [3.308, 7.849, 7.206], [1.723, 3.317, 11.344], [1.169, 7.684, 9.265], [9.757, 0.832, 10.279], [7.058, 3.302, 6.096], [7.983, 8.43, 10.519], [3.343, 6.657, 12.163], [5.545, 3.432, 5.479], [0.199, 7.421, 7.993], [5.05, 1.986, 12.709], [4.674, 7.334, 20.842], [4.33, 0.311, 20.838], [4.137, 3.772, 23.0], [0.255, 3.775, 24.474], [4.416, 10.259, 16.695], [2.666, 7.539, 18.816], [5.553, 5.527, 22.517], [3.023, 5.522, 22.712], [2.697, 0.271, 24.522], [0.134, 0.948, 15.631], [6.801, 2.021, 24.1], [0.004, 5.662, 20.303], [8.274, 5.522, 22.712], [6.802, 9.021, 24.1], [6.945, 10.27, 19.689], [7.807, 4.413, 17.026], [5.309, 3.731, 18.563], [7.946, 7.271, 24.524], [5.506, 3.775, 24.472], [5.55, 2.025, 22.514], [5.231, 2.193, 20.111], [1.552, 9.02, 24.102], [0.669, 0.227, 18.95], [0.738, 8.406, 15.662], [1.552, 5.521, 24.102], [4.138, 7.272, 23.001], [9.658, 0.205, 20.93], [4.423, 1.145, 18.394], [1.552, 2.021, 24.1], [0.256, 0.275, 24.473], [7.043, 2.031, 17.844], [9.389, 3.772, 23.0], [9.388, 7.274, 23.0], [0.255, 7.277, 24.476], [0.301, 2.026, 22.516], [2.219, 9.096, 20.248], [5.253, 1.571, 15.689], [0.213, 9.085, 20.267], [5.384, 5.456, 20.346], [3.024, 9.021, 22.712], [4.924, 8.457, 15.887], [8.094, 3.713, 19.018], [7.947, 0.271, 24.523], [9.358, 2.181, 18.783], [6.538, 3.153, 16.044], [4.327, 3.787, 20.902], [2.696, 7.269, 24.524], [3.023, 2.024, 22.711], [9.662, 7.375, 20.819], [8.274, 9.023, 22.712], [0.444, 9.853, 16.962], [2.698, 3.771, 24.526], [7.003, 2.791, 20.402], [9.387, 0.273, 22.999], [2.064, 2.007, 20.069], [5.384, 9.18, 20.356], [4.297, 9.0, 18.679], [4.137, 0.273, 22.999], [5.505, 0.276, 24.473], [0.303, 5.527, 22.518], [8.274, 2.023, 22.71], [5.505, 7.275, 24.475], [2.733, 0.358, 19.246], [0.302, 9.025, 22.516], [9.0, 10.072, 17.733], [1.821, 6.153, 19.945], [6.802, 5.521, 24.102], [5.552, 9.025, 22.517], [4.25, 6.076, 18.679], [9.728, 3.804, 20.778], [7.948, 3.771, 24.524], [0.09, 1.887, 20.275], [9.591, 5.258, 18.523], [8.046, 1.942, 15.382], [7.097, 8.582, 15.401], [9.157, 1.334, 12.951], [5.046, 0.827, 14.051], [4.107, 4.615, 17.66], [4.243, 6.616, 14.915], [8.8, 9.815, 14.869], [2.678, 3.931, 17.69], [6.534, 10.085, 17.07], [8.813, 5.512, 14.883], [7.518, 5.434, 13.796], [9.207, 0.919, 14.68], [6.694, 3.992, 14.214], [7.587, 0.387, 18.16], [2.676, 6.983, 16.847], [0.458, 10.112, 12.412], [6.464, 6.775, 14.261], [9.123, 5.76, 16.786], [7.195, 5.468, 19.811], [2.461, 10.229, 17.226], [0.295, 5.9, 16.362], [8.382, 7.216, 16.852], [3.697, 0.009, 14.592], [4.854, 4.702, 16.046], [0.67, 8.2, 18.423]]}, "structure_after_r2SCAN": {"cell_angstrom": [10.5, 10.5, 30.0], "elements": "O Si Si O O Si Si O O Si O O Si O O O O O Si O O O O O O O O O Si O O Si O O O Si Si O O O Si O O O Si O O Si O O Si Si Si O Si O O O O Si O O Si Si Si O Si Si O O O O O O Hf O Hf Hf O O O O Hf Hf O Hf O O O O O O Hf Hf O O Hf Hf O O Hf O O Hf Hf O O O O Hf Hf O O Hf O O Hf O O O O O Hf O O Hf O Hf O Hf O O O O Hf O O O Hf O O O O Hf O O Y O V V Y O O O O V V O V O O O V O O O O O O O", "tags": "01110100000101101000111101010101000000001111011110100011100101011101100111221122212122111222121122112212222111121121112212121211122222121122112111111111111111111111111111", "positions_angstrom": [[0.079, 10.281, 7.827], [10.268, 1.004, 11.815], [7.107, 5.494, 10.581], [0.894, 3.642, 9.964], [1.404, 2.57, 7.623], [6.538, 3.581, 9.173], [5.028, 10.358, 7.191], [2.867, 2.865, 5.513], [10.083, 4.404, 7.846], [9.795, 4.608, 6.235], [2.537, 8.238, 8.595], [7.706, 3.922, 10.291], [1.362, 2.436, 6.002], [8.932, 8.531, 11.801], [4.408, 0.311, 11.031], [9.0, 10.304, 5.668], [7.707, 6.933, 10.058], [5.268, 10.115, 8.77], [1.043, 3.939, 8.423], [8.203, 4.44, 5.884], [8.627, 9.166, 9.238], [5.737, 5.917, 11.514], [0.856, 2.159, 12.051], [0.578, 8.829, 10.244], [4.459, 1.349, 6.888], [0.707, 7.421, 12.519], [0.972, 0.906, 5.611], [4.499, 8.121, 10.426], [0.024, 10.211, 6.189], [1.627, 4.693, 12.217], [4.045, 9.175, 6.658], [4.532, 1.955, 11.043], [6.815, 3.069, 7.667], [0.403, 8.743, 5.668], [2.076, 5.134, 8.028], [9.358, 0.05, 8.879], [3.682, 5.298, 8.25], [0.218, 3.483, 5.474], [10.279, 6.094, 5.785], [7.656, 1.917, 5.548], [4.399, 6.577, 10.911], [2.021, 6.47, 14.398], [8.048, 5.517, 12.11], [3.132, 2.752, 10.955], [0.621, 7.326, 6.408], [3.748, 5.556, 9.853], [6.278, 10.451, 13.803], [5.185, 9.583, 10.277], [6.651, 9.333, 10.915], [2.228, 7.192, 6.198], [0.048, 8.689, 11.774], [4.264, 2.882, 6.359], [7.805, 0.562, 6.413], [8.265, 0.832, 7.958], [1.265, 7.138, 15.633], [5.526, 2.499, 9.902], [6.132, 5.154, 9.152], [6.435, 10.212, 6.409], [4.238, 3.925, 7.616], [1.715, 6.289, 11.918], [4.31, 6.599, 7.496], [1.389, 6.466, 10.31], [3.308, 7.849, 7.206], [1.666, 3.334, 11.324], [1.166, 7.692, 9.26], [9.761, 0.844, 10.266], [7.058, 3.302, 6.096], [7.949, 8.448, 10.499], [3.329, 6.67, 12.181], [5.545, 3.432, 5.479], [0.199, 7.421, 7.993], [5.031, 2.204, 12.59], [4.371, 7.716, 20.687], [4.115, 0.698, 20.662], [3.944, 4.215, 22.832], [0.062, 4.218, 24.307], [4.243, 10.408, 16.485], [2.448, 7.803, 18.662], [5.359, 5.97, 22.35], [2.83, 5.965, 22.544], [2.504, 0.714, 24.355], [0.052, 1.351, 15.509], [6.608, 2.464, 23.933], [-0.251, 6.058, 20.176], [8.081, 5.966, 22.545], [6.608, 9.464, 23.933], [6.756, 10.331, 19.556], [7.651, 4.672, 16.929], [5.23, 3.827, 18.129], [7.753, 7.714, 24.356], [5.313, 4.218, 24.305], [5.357, 2.468, 22.347], [4.986, 2.518, 19.874], [1.359, 9.463, 23.934], [0.512, 0.619, 18.715], [0.641, 8.62, 15.469], [1.358, 5.964, 23.935], [3.945, 7.716, 22.834], [9.515, 0.683, 20.726], [4.323, 1.343, 18.188], [1.358, 2.464, 23.933], [0.063, 0.718, 24.306], [7.172, 2.107, 17.643], [9.196, 4.215, 22.833], [9.195, 7.717, 22.833], [0.062, 7.72, 24.309], [0.108, 2.469, 22.349], [1.995, 9.439, 20.06], [5.169, 1.757, 15.557], [-0.019, 9.516, 20.054], [5.195, 5.875, 20.234], [2.831, 9.464, 22.545], [4.777, 8.632, 15.639], [7.967, 3.962, 18.898], [7.754, 0.714, 24.355], [9.592, 2.931, 18.508], [6.368, 3.393, 16.003], [4.212, 4.202, 20.671], [2.503, 7.712, 24.357], [2.83, 2.467, 22.544], [9.462, 7.812, 20.653], [8.08, 9.466, 22.545], [0.218, 10.092, 16.714], [2.504, 4.214, 24.358], [6.841, 2.79, 20.07], [9.194, 0.716, 22.832], [2.026, 2.324, 19.872], [5.091, 9.536, 20.195], [4.056, 9.269, 18.471], [3.944, 0.716, 22.832], [5.312, 0.72, 24.305], [0.11, 5.97, 22.35], [8.081, 2.466, 22.543], [5.312, 7.718, 24.308], [2.546, 0.643, 18.979], [0.109, 9.468, 22.349], [8.867, 10.259, 17.827], [1.581, 6.417, 19.767], [6.609, 5.964, 23.934], [5.359, 9.468, 22.35], [4.098, 6.307, 18.531], [9.488, 4.2, 20.67], [7.754, 4.214, 24.357], [0.05, 2.319, 20.062], [9.315, 5.734, 18.42], [7.928, 2.28, 15.208], [6.976, 8.78, 15.129], [9.084, 1.333, 12.891], [5.036, 1.048, 13.912], [3.978, 4.873, 17.454], [4.108, 6.809, 14.627], [8.809, 10.086, 15.186], [2.56, 4.169, 17.478], [6.377, 10.16, 16.862], [8.619, 5.736, 14.766], [7.371, 5.594, 13.656], [9.098, 1.195, 14.659], [6.499, 4.2, 14.148], [7.355, 0.44, 18.014], [2.495, 7.206, 16.732], [0.427, 10.126, 12.397], [6.334, 6.988, 14.013], [8.929, 6.052, 16.686], [6.988, 5.634, 19.727], [2.274, 10.502, 16.953], [0.1, 6.151, 16.237], [8.188, 7.509, 16.673], [3.682, 0.186, 14.355], [4.69, 4.986, 15.85], [0.506, 8.548, 18.227]]}, "run_times": ["melt and quench of 2 cells with the learned potential PET-MAD, 64 runs (170 atoms): 2,615 to 6,395 s each on 4 vCPUs (AMD EPYC, Intel Xeon).", "r²SCAN relaxation, 128 runs (170 atoms): 99 to 728 s each on 16 vCPUs (AMD EPYC, Intel Xeon).", "HSE06 single point, 4 runs (170 atoms): 606 to 1,028 s each on 16 vCPUs (AMD EPYC, Intel Xeon)."]}